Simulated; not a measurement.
{"formula": "Sr2AuP", "space_group": "R-3m", "property": "relaxed structure and formation energy", "method": {"name": "r²SCAN+rVV10", "program": "our DFT code"}, "notes": ["A learned potential took the relaxation's first steps, and DFT finished it. No distortion of lower symmetry was looked for, except any that an order of spins or orbitals brings, so the crystal may be unstable against one.", "The values with spin–orbit coupling rest on a further run, with no atom moved. All the others leave it out. In our tests on six compounds, our DFT code and VASP differed by 0.01 eV per atom on average in the coupling's effect on the formation energy.", "The hull is built from a list of measured and predicted phases of these elements, in the same method. Most of those were relaxed by a learned potential and then loosely by DFT, which in a few left the potential's cell as it was.", "In our tests the cohesive energies of 22 transition metals missed by 0.4 eV per atom on average, and a compound carries its elements' errors in proportion.", "The formation energy is relative to fcc Sr (ferromagnetic in r²SCAN+rVV10, unlike the real metal; the moments lower that metal by about 8 meV per Sr atom), fcc Au and black P (measured enthalpies usually start from red P or else from white P, which lies higher)."], "caution": "Some of these results are doubtful; see the notes after them.", "values": {"formation_energy_eV_per_atom": -1.001, "energy_above_hull_meV_per_atom": 94, "cohesive_energy_eV_per_atom": 3.81, "band_gap_eV": 0.53, "gap_is_direct": false, "least_direct_gap_eV": 0.62, "density_g_per_cm3": 5.44, "volume_Å3_per_atom": 30.78, "magnetic_order": "none", "formation_energy_with_spin_orbit_eV_per_atom": -0.972, "band_gap_with_spin_orbit_eV": 0.45, "least_direct_gap_with_spin_orbit_eV": 0.56, "dimensions_of_bonding": 3, "is_polar": false, "nearest_neighbours_Å": {"Sr–P": 3.01, "Sr–Au": 3.27}, "neighbours": {"Sr": "3 P at 3.01 Å and 3 Au at 3.27 Å", "Au": "6 Sr at 3.27 Å [octahedron]", "P": "6 Sr at 3.01 Å [PSr₆ octahedron, angles 83 to 97°]"}, "lowest_mixture_of_other_formulas": [{"formula": "Sr8AuP5", "space_group": "I-4", "share_of_atoms": 0.7, "formation_energy_eV_per_atom": -1.241, "structure_is_from": "Alexandria"}, {"formula": "SrAu2", "space_group": "Imma", "share_of_atoms": 0.3, "formation_energy_eV_per_atom": -0.754, "structure_is_from": "the Materials Project"}], "energy_above_that_mixture_meV_per_atom": 94}, "structure": {"cell": {"a": 4.504, "c": 21.026}, "sites": [["Sr", "6c", 0, 0, 0.2391], ["Au", "3a", 0, 0, 0], ["P", "3b", 0, 0, 0.5]], "relaxed_in": "r²SCAN+rVV10", "before_relaxation": {"source": "a calculated one from the Alexandria database", "space_group": "R-3m", "cell": {"a": 4.515, "c": 21.811}, "sites": [["Sr", "6c", 0, 0, 0.2374], ["Au", "3a", 0, 0, 0], ["P", "3b", 0, 0, 0.5]]}}, "notes_on_the_results": {"notes": ["With a gap as narrow as this crystal's, r²SCAN+rVV10 can put the wrong valley lowest, as it does in Ge.", "Through its 3 P, Sr shares edges with 3 Sr, and corners with 9 Sr (Sr–P–Sr 97 to 180°). That count leaves out Au.", "Another structure of this formula, one from Alexandria in space group P2_1/m, lies 57 meV per atom below the crystal. That structure has a formation energy of −1.058 eV per atom and 27.5 Å³ per atom, and is listed with 8 atoms in its primitive cell. On its own mesh of k-points, that structure's gap is 1.1 eV in r²SCAN+rVV10.", "No moments survive from a start with parallel spins.", "The band gap is indirect, from the zone-boundary point k = (0, 0, 1.5) to the zone-boundary point k = (0.5, 0, 0.5). The least direct gap lies at the zone-boundary point k = (0.5, 0, 0.5). Here k is in the reciprocal axes of the conventional cell.", "At its size, the gap in r²SCAN+rVV10 is typically 20 to 40% too narrow, by our tests, and can be under half the real one."], "on_the_method": {"known_error": "On compounds with a large volume per atom in our tests, it missed measured formation enthalpies by 0.06 eV per atom and volumes by 1.7% on average. Its competing phases and elements may have used any of our builds. Put on one zero, their energies agreed within 0.13 meV per atom in nine of ten, but about one magnetic run in fifty ended in another state."}}, "run_times": {"relaxation_and_ground_state": ["The learned potential PET-MAD, first guess at the structure, which DFT may not use (4 atoms): 12 s on 4 vCPUs (Intel Xeon).", "Our DFT code, r²SCAN+rVV10 single point, 4 runs (4 atoms): from 4 s (108 k-points) to 13 s (392 k-points) on 4 vCPUs (Intel Xeon), summing to 29 s.", "Our DFT code, r²SCAN+rVV10 relaxation (4 atoms, 196 k-points, 5 steps): 8 s on 4 vCPUs (Intel Xeon).", "Our DFT code, r²SCAN+rVV10 single point with band energies, 2 runs (4 atoms, 196 k-points): 5 s (bands at 8 k-points) and 8 s (bands at 100 k-points) on 4 vCPUs (Intel Xeon).", "Our DFT code, r²SCAN+rVV10+SOC single point with band energies (4 atoms, 108 k-points, bands at 10 k-points): 8 s on 4 vCPUs (Intel Xeon).", "Together these used 4.7 vCPU-minutes."]}}